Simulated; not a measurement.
{"formula": "Nb4AlC3", "space_group": "P6_3/mmc", "property": "the elastic constants, and the bulk, shear and Young's moduli", "method": {"name": "small strains, starting from the crystal as relaxed in LAK", "program": "VASP 6.6.1", "run_in": "LAK", "as_run": ["VASP strained the relaxed crystal, in LAK."], "in_general": "The cell is strained slightly along each independent direction, its atoms are relaxed, and the elastic constants are read from the stresses, in the ground state's own method and magnetic order. The moduli are Hill's means for a dense polycrystal at 0 K. They say how a perfect crystal gives at first, and nothing of when it yields or breaks. Our DFT code, VASP or ABINIT gives the forces and stresses, and our own scripts fit the constants to them. Outside our DFT code they also relax the atoms, and they correct VASP's stress for its cutoff."}, "notes": ["VASP strained the relaxed crystal, in LAK."], "values": {"bulk_modulus_in_GPa": 219, "shear_modulus_in_GPa": 151, "Young's_modulus_in_GPa": 368}, "structure": {"cell": {"a": 3.162, "c": 24.477}, "sites": [["Nb", "4e", 0, 0, 0.1568], ["Nb", "4f", "1/3", "2/3", 0.055], ["Al", "2c", "1/3", "2/3", 0.25], ["C", "2a", 0, 0, 0], ["C", "4f", "1/3", "2/3", 0.6081]], "relaxed_in": "LAK", "starting_structure": "a calculated one from the Materials Project"}, "notes_on_the_results": {"notes": ["Elastic constants in GPa (atoms relaxed under strains of about 2%, x along a and y in the plane of a and b): C₁₁ = 430, C₁₂ = 124, C₁₃ = 128, C₃₃ = 355, C₄₄ = 164.", "A polycrystal, by Hill's mean: bulk modulus 219 GPa, shear modulus 151 GPa, Young's modulus 368 GPa, Poisson's ratio 0.22."]}, "run_times": {"this_calculation": ["The learned potential PET-OMat, finite-difference Hessian to precondition DFT's relaxation, 4 runs (16 atoms): 12 to 13 s each on 4 vCPUs (AMD EPYC), summing to 49 s.", "VASP, LAK relaxation in a fixed cell for the elastic constants, 2 runs (16 atoms, 972 k-points, 4 steps): 16 to 17 min each on 16 vCPUs (Intel Xeon).", "VASP, LAK relaxation in a fixed cell for the elastic constants, 2 runs (16 atoms, 972 k-points, 4 steps): 42 to 80 min each on 32 vCPUs (AMD EPYC).", "Together these used 74 vCPU-hours."]}}